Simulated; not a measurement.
{"step": "CH3CHCH2* → CH2CHCH2* + H*", "face": "IrSi(011)", "about": "Part of a network of reactions for the thermal atomic layer deposition of IrSi on itself. The slab was cut from the crystal at rev-vdW-DF2's lattice (a = 5.556, b = 3.295, c = 6.265 Å), and is 7.4 Å thick, with its lowest 50% of atoms held and Si outermost. In rev-vdW-DF2 it had the lowest surface energy, by only 1 to 3%, of 38 endings of 9 low-index faces that aren't polar, each in its smallest cell, at chemical potentials midway between those of the film's equilibria with its two neighbouring solids. In rev-vdW-DF2's tests of this slab with Cl, CO and an adatom, a finer k-mesh than the energies' moved an energy of adsorption by up to 0.03 eV (1.6%), and more held layers by 0.07 eV (4.1%), where the percentages are of those energies' mean size.", "method": "Plane-wave PAW DFT in our DFT code. rev-vdW-DF2 made the structures and vibrations, from starts that learned potentials proposed, and r²SCAN+rVV10, optB88-vdW and RPBE are single points on those structures. optB88-vdW is close kin to rev-vdW-DF2, so their agreement shows little, and RPBE has no dispersion, so it binds large fragments too weakly. A star marks what is adsorbed. Each fragment is alone in its cell on a clean face, where a film that grows is crowded and rough. Energies are electronic, with no zero-point energy unless they say so. The slab is Ir48Si48, with its lowest 48 atoms held, in a cell of 1.57 nm² by 25 Å, with a dipole correction. Its k-mesh is 2×2 shifted for structures and 2×2 shifted for energies, which are extrapolated from a Gaussian smearing of 0.2 eV. Each energy had a search for lower electronic states. rev-vdW-DF2's also tested for a magnet, and the other methods have spin only where it found one. Wavenumbers are with the slab held still, so by the reduced mass the stretch of a bond to one of its atoms is too low, by up to about half where that atom is much the lighter. Reactants and products are each at their lowest found, and apart, from runs that aren't among those timed here. Free molecules and solids were relaxed in rev-vdW-DF2 too, in cells and meshes of their own, and each method has one cutoff for them and the slab. Atoms count as bonded within 1.22 times the sum of their covalent radii plus 0.1 Å, and hollows of different stacking aren't told apart.", "search": "The learned potential PET-MAD began 18 scans and 40 guesses with the bonds half made, and refined the lowest, which it also tried at 24 other places. Another learned potential climbed from 32 copies of the lowest tops. DFT tried 4 of the lowest paths, and a lower one may exist. Moves between sites and conformers are taken to be faster than the step. One calculator jumped between all these structures, which is the likely cause of any warning on its trajectory's energy.", "known_errors": ["Against 15 barriers of small molecules on Ru, Rh, Ir and NiAl, derived from measurements (three are those of functionals that match molecular beams, one of them RPBE), the mean absolute error was 0.41 eV (46% of the mean size) in rev-vdW-DF2, 0.50 (55%) in r²SCAN+rVV10, 0.35 (39%) in optB88-vdW and 0.16 (18%) in RPBE. On average rev-vdW-DF2 put the 7 from the gas 0.56 eV (77%) too low, the 5 splittings on the surface 0.29 eV (31%) too low and the 3 recombinations 0.28 eV (22%) too high. In rev-vdW-DF2, 29 differences between them of over 0.2 eV (0.87 on average) were 58% off, and 86% had the right sign. So rev-vdW-DF2 missed our pass mark (0.2 eV and 25%, with differences under 50% off and 85% right in sign). RPBE met it. Trends between faces are barely tested. No measured case had a halogen, a precursor or a large ligand, or was on Mo or a silicide.", "A random 162 steps were searched again on PET-MAD alone, about three times as hard and from another seed. In rev-vdW-DF2 its top was over 0.1 eV lower (about 14% of a typical barrier) in 24, and that much higher in 11. Only 10 of the lower ones were converged saddles that lead to the products, and those were at most 0.5 eV lower.", "As a test of the program alone, VASP made r²SCAN+rVV10 single points on the same structures for 1099 steps of smaller fragments without spin. Its barriers differed from our DFT code's by a mean 0.004 eV (0.6% of their mean size), and by at most 0.03."], "outcome": "The top is a saddle that was converged on DFT's forces, with a negative curvature along its mode. DFT relaxations from its two sides gave the structures before and after it. Those could stop at 0.05 eV/Å, so either may be a shelf and no true minimum.", "top_above_the_reactants_eV": {"rev-vdW-DF2": 0.67, "r²SCAN+rVV10": 0.77, "optB88-vdW": 0.65, "RPBE": 0.56, "range": "0.21 eV, 32% of their mean size (0.12 eV without RPBE)"}, "top_above_the_free_molecule_eV": {"rev-vdW-DF2": -0.49, "r²SCAN+rVV10": -0.67, "optB88-vdW": -0.45, "RPBE": 0.32, "range": "0.99 eV, 205% of their mean size (0.22 eV without RPBE)", "signs": "differ, but only by RPBE's"}, "reaction_energy_eV": {"rev-vdW-DF2": -0.17, "r²SCAN+rVV10": -0.35, "optB88-vdW": -0.06, "RPBE": -0.1, "range": "0.29 eV, 171% of their mean size (0.29 eV without RPBE)", "signs": "agree"}, "rates": {"about": "By transition-state theory, at kT/h over the highest in free energy of the top and the two sides, with no tunnelling, diffusion or count of equivalent paths. Where two fragments meet, a constant is per site, and is to be multiplied by both coverages. The adsorbate's atoms vibrate harmonically on a rigid slab, with imaginary modes and those under 50 cm⁻¹ raised to that, which understates the entropy of what is loosely bound.", "°C": [200, 300, 400], "forward": {"rev-vdW-DF2_zero_point_change_to_the_top_eV": -0.14, "rev-vdW-DF2_prefactor_over_the_top_at_300_°C_per_s": "1.7e+13", "log10_rate_constant_per_s": {"rev-vdW-DF2": [7.5, 8.6, 9.3], "r²SCAN+rVV10": [6.5, 7.7, 8.6], "optB88-vdW": [7.8, 8.8, 9.5], "RPBE": [8.7, 9.6, 10.2], "range": [2.2, 1.9, 1.6], "range_without_RPBE": [1.3, 1.1, 0.9]}}, "backward": {"rev-vdW-DF2_zero_point_change_to_the_top_eV": -0.03, "rev-vdW-DF2_prefactor_over_the_top_at_300_°C_per_s": "3.8e+13", "log10_rate_constant_per_s": {"rev-vdW-DF2": [4.9, 6.5, 7.6], "r²SCAN+rVV10": [2.0, 4.0, 5.5], "optB88-vdW": [6.3, 7.7, 8.6], "RPBE": [6.8, 8.1, 8.9], "range": [4.8, 4.1, 3.4], "range_without_RPBE": [4.3, 3.7, 3.1]}}, "from_the_gas": {"about": "Of an ideal gas that is trapped at every collision, and then either leaves or takes this step, on 15 sites a nm².", "collisions_per_site_and_s_at_10_Pa": [12000.0, 11000.0, 10000.0], "log10_chance_per_collision": {"rev-vdW-DF2": [0.0, -0.2, -0.5], "r²SCAN+rVV10": [0.0, 0.0, 0.0], "optB88-vdW": [-0.1, -0.4, -0.8], "RPBE": [-7.4, -6.8, -6.4], "range": [7.4, 6.8, 6.4], "range_without_RPBE": [0.1, 0.4, 0.8]}}}, "in_rev-vdW-DF2": {"apart": {"CH3CHCH2*": "C to 1 Si; C to 1 Ir", "CH2CHCH2*": "C to 1 Si (×2); C to 1 Ir", "H*": "H to 1 Ir"}, "along_the_path": {"before": {"eV_against_the_top_on_the_structures_mesh": -0.14, "parting_C6–H9_Å": 1.11, "bonded": "C to 1 Si"}, "top": {"eV_against_the_top_on_the_structures_mesh": 0.0, "parting_C6–H9_Å": 1.31, "bonded": "C to 1 Si; H to 1 Ir"}, "after": {"eV_against_the_top_on_the_structures_mesh": -0.45, "parting_C6–H9_Å": 2.71, "bonded": "C to 1 Si; H to 1 Ir"}}, "at_the_top": {"bonds_to_the_slab_Å": {"C1–Si(s)": [2.05], "H9–Ir(s)": [1.92]}, "own_bonds_Å": {"C1–H2": 1.09, "C1–H3": 1.1, "C1–C4": 1.43, "C4–H5": 1.1, "C4–C6": 1.41, "C6–H7": 1.09, "C6–H8": 1.1, "C6–H9": 1.31}, "bader_charge_e": -0.24, "bader_charges_e": {"C1": -0.46, "H2": 0.04, "H3": 0.04, "C4": 0.0, "H5": 0.05, "C6": -0.07, "H7": 0.04, "H8": 0.04, "H9": 0.08}, "work_function_eV": {"clean": 4.95, "with_it": 4.54}, "d_band_centre_of_the_bonded_atoms_when_clean_eV": -2.08, "largest_move_of_a_slab_atom_Å": 0.2, "wavenumbers_cm-1": "332i 73 105 133 272 315 420 424 553 757 842 951 970 996 1023 1153 1191 1223 1276 1391 1442 1520 2974 3004 3039 3064 3092", "structure_Å": "C1 0.00 0.00 2.23; H2 -0.46 -0.96 2.48; H3 1.06 0.04 2.51; C4 -0.76 1.17 2.54; H5 -1.85 1.08 2.54; C6 -0.20 2.46 2.40; H7 -0.83 3.32 2.62; H8 0.85 2.58 2.70; H9 -0.03 2.49 1.11; Si(s) 0.11 -0.05 0.18; Ir(s) 0.38 2.23 -0.75"}}, "notes": ["No barrier was sought between the gas and its adsorbed state."], "run_times": ["a search for a fragment's poses with the learned potential PET-MAD (105 atoms): 378 s on 16 vCPUs (AMD EPYC).", "a search for a step's saddles with the learned potential PET-MAD (105 atoms): 1,230 s on 16 vCPUs (AMD EPYC).", "rev-vdW-DF2 search for a saddle and its ends in our DFT code, with the learned potential PET-MAD choosing the steps, 2 runs (105 atoms): 1,203 to 1,590 s each on 16 vCPUs (AMD EPYC, Intel Xeon).", "rev-vdW-DF2 relaxation of a slab in our DFT code (96 atoms): 55 s on 16 vCPUs (AMD EPYC).", "rev-vdW-DF2 single point on a slab in our DFT code, with a search for lower electronic states, 3 runs (96 to 105 atoms): 29 to 339 s each on 16 vCPUs (AMD EPYC).", "r²SCAN+rVV10 single point on a slab in our DFT code, with a search for lower electronic states, 2 runs (96 to 105 atoms): 116 to 378 s each on 16 vCPUs (AMD EPYC, Intel Xeon).", "optB88-vdW single point on a slab in our DFT code, with a search for lower electronic states, 2 runs (96 to 105 atoms): 31 to 37 s each on 16 vCPUs (AMD EPYC).", "RPBE single point on a slab in our DFT code, with a search for lower electronic states, 2 runs (96 to 105 atoms): 21 to 77 s each on 16 vCPUs (AMD EPYC, Intel Xeon).", "searches for saddles and their ends with a learned potential, and not DFT (105 atoms): 22 s on one shared H100.", "rev-vdW-DF2 force constants of an adsorbate by finite differences in our DFT code, 2 runs (105 atoms): 502 to 710 s each on 16 vCPUs (AMD EPYC)."]}